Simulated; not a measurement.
{"formula": "Sc2NiRu5B2", "space_group": "P4/mbm", "property": "electric field gradients and quadrupole couplings", "method": {"name": "r²SCAN", "program": "our DFT code", "known_error": "In our tests on 74 crystals, 83 quadrupole couplings of various elements lay typically 10% from the measured ones, and within 25% four times in five, though small ones can be far off."}, "notes": ["The gradients are for atoms at rest. Vzz is the tensor's principal value of largest size. A coupling is the size of eQVzz/h, for the isotope's tabulated quadrupole moment Q (Stone, IAEA, INDC(NDS)-0833, 2021). A site's number counts its element's sites in the structure's order.", "The gradient at Ni is less sure than the known error says. In our repeats of gradients over 0.3 × 10²¹ V/m² that passed our other checks, our DFT code's and VASP's sizes differed by over a quarter at 17 of 48 sites of Ni and 12 of 44 of Ir, against 4% of all others."], "caution": "Some of these results are doubtful; see the notes after them.", "structure": {"cell": {"a": 9.188, "c": 3.015}, "sites": [["Sc", "4g", 0.1742, 0.6742, 0], ["Ni", "2a", 0, 0, 0], ["Ru", "2c", 0, 0.5, 0.5], ["Ru", "8j", 0.0718, 0.2111, 0.5], ["B", "4g", 0.3743, 0.8743, 0]], "relaxed_in": "r²SCAN", "starting_structure": "a calculated one from the Alexandria database"}, "values": {"sites": {"Sc": {"Vzz_1e21_V_per_m2": -2.44, "asymmetry": 0.75, "isotope": "45Sc", "quadrupole_coupling_size_MHz": 13.0, "highest_NQR_line_MHz": 2.61}, "Ni": {"Vzz_1e21_V_per_m2": -4.19, "asymmetry": 0.0, "isotope": "61Ni", "quadrupole_coupling_size_MHz": 16.4, "highest_NQR_line_MHz": 8.21}, "Ru1": {"Vzz_1e21_V_per_m2": -6.98, "asymmetry": 0.67, "isotope": "101Ru", "quadrupole_coupling_size_MHz": 77.6, "highest_NQR_line_MHz": 21.7}, "Ru2": {"Vzz_1e21_V_per_m2": 3.71, "asymmetry": 0.91, "isotope": "101Ru", "quadrupole_coupling_size_MHz": 41.2, "highest_NQR_line_MHz": 11.1}, "B": {"Vzz_1e21_V_per_m2": 0.2, "asymmetry": 0.5, "Vzz_axis": "at right angles to c", "isotope": "11B", "quadrupole_coupling_size_MHz": 0.194, "highest_NQR_line_MHz": 0.101}}}, "ground_state": {"method": "r²SCAN", "program": "our DFT code", "energy_above_hull_meV_per_atom": 50, "magnetic_order": "none"}, "notes_on_the_results": {"notes": ["By Löwdin's projections, B's p orbital along the axis of Vzz holds 0.87 electrons, and the two across it 0.87 each on average. These counts move charge from anions to cations, so they compare only between sites with like neighbours, and to about 0.03 electron. In our tests an imbalance of under 0.2 electron followed the gradient poorly.", "At Sc, Ni, Ru1 and Ru2, a coarser mesh of k-points may change the gradient by up to a quarter, or by 0.04 × 10²¹ V/m² where it is small.", "Where the asymmetry is near 1, Vzz's sign and axis say little."]}, "run_times": {"this_property": ["Our DFT code, r²SCAN single point with electric field gradients, 2 runs (20 atoms): 16 s (700 k-points) and 26 s (352 k-points) on 16 vCPUs.", "Our DFT code, r²SCAN single point (20 atoms, 352 k-points): 25 s on 16 vCPUs (Intel Xeon).", "Together these used 18 vCPU-minutes."]}}